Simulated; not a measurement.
{"material": "amorphous Hf₅₇Si₂₄Mg₁₉ oxide", "nominal_atomic_percent": {"Hf": 20.28, "Mg": 6.76, "O": 64.41, "Si": 8.54}, "how_its_cells_were_made": "The learned potential PET-MAD-S 1.6 cooled 6 melts of about 99 atoms (starting temperature 4100 to 4400 K) at 90 to 96 K/ps, with its pressure corrected to DFT's, to 45% of their starting temperature, and then to 300 K in a few ps. VASP, in r²SCAN+rVV10 without spin, then relaxed each glass's atoms and volume at 0 K. Springs kept the hot anions from pairing. So fast a quench leaves more disorder than a real glass has, and the composition may really crystallise or unmix.", "cell": "Number 6 of 6. One cell's values scatter about the glass's.", "atoms_in_the_cell": {"Hf": 20, "Mg": 6, "O": 64, "Si": 9}, "structure": {"method": "A learned potential's quench, last relaxed in r²SCAN+rVV10 by our DFT code.", "cubic_cell_side_angstrom": 10.56, "positions_angstrom": {"Hf": [[9.01, 1.25, 8.28], [3.07, 7.22, 6.54], [10.39, 1.14, 1.29], [4.84, 2.14, 1.93], [7.39, 3.94, 7.8], [7.91, 9.85, 0.82], [7.24, 7.48, 9.04], [2.42, 2.04, 9.48], [9.88, 8.98, 6.75], [0.17, 8.07, 0.45], [7.94, 3.18, 2.27], [5.91, 3.33, 4.71], [5.09, 1.93, 7.57], [1.53, 4.38, 7.47], [2.27, 4.77, 0.8], [2.61, 4.53, 4.24], [9.66, 4.62, 10.14], [7.27, 6.65, 2.56], [5.94, 5.07, 10.55], [1.29, 1.37, 6.29]], "Mg": [[10.25, 5.23, 2.52], [7.94, 10.23, 3.78], [4.5, 10.48, 5.01], [3.67, 7.09, 9.64], [6.54, 6.73, 5.71], [4.54, 4.97, 7.82]], "O": [[7.85, 3.22, 5.67], [5.77, 3.79, 9.01], [3.38, 3.19, 7.98], [4.02, 5.51, 0.36], [5.5, 6.44, 8.95], [3.37, 8.44, 8.25], [3.27, 2.89, 0.77], [10.09, 4.52, 6.15], [7.86, 5.41, 9.44], [1.98, 3.16, 5.64], [8.75, 8.12, 10.39], [6.49, 6.86, 0.74], [1.49, 4.45, 2.64], [5.76, 6.96, 3.87], [10.04, 9.67, 1.36], [1.34, 3.92, 9.83], [3.84, 9.53, 0.17], [8.48, 0.96, 2.23], [2.44, 0.37, 7.95], [10.23, 7.03, 5.76], [2.32, 7.57, 0.72], [8.13, 10.13, 7.23], [9.52, 9.18, 4.73], [4.5, 1.11, 9.5], [5.66, 3.86, 6.64], [4.69, 6.2, 6.23], [10.46, 5.52, 8.26], [6.29, 3.35, 1.05], [3.85, 8.5, 5.01], [7.63, 8.75, 2.45], [1.96, 5.67, 5.86], [9.08, 7.51, 7.85], [10.51, 0.17, 7.41], [6.39, 9.37, 9.8], [1.38, 8.7, 6.84], [7.91, 5.67, 6.81], [0.35, 5.91, 0.59], [4.23, 3.58, 3.47], [4.35, 8.38, 2.38], [0.96, 8.93, 9.39], [7.1, 1.87, 7.84], [6.6, 8.14, 7.13], [8.17, 6.9, 4.41], [5.92, 0.48, 1.02], [1.11, 1.4, 2.8], [6.53, 9.91, 5.07], [10.05, 1.9, 5.56], [3.2, 6.34, 3.6], [9.48, 3.7, 3.65], [9.07, 3.22, 8.71], [10.31, 7.16, 2.93], [2.79, 5.87, 8.25], [6.45, 2.01, 3.29], [3.82, 0.74, 2.98], [5.33, 10.46, 7.26], [4.8, 1.78, 5.59], [1.17, 0.96, 10.45], [9.64, 3.04, 0.91], [2.04, 9.59, 2.33], [0.9, 2.46, 7.96], [2.24, 0.2, 4.87], [6.87, 4.64, 3.41], [8.49, 5.17, 1.5], [8.87, 0.62, 10.09]], "Si": [[3.13, 8.78, 1.43], [9.52, 6.03, 6.96], [5.16, 10.39, 10.29], [2.03, 9.36, 8.23], [9.61, 7.59, 4.31], [4.27, 7.52, 3.76], [9.4, 3.34, 5.23], [2.25, 0.38, 3.26], [6.62, 9.7, 6.68]]}}, "density": {"method": "The volume that VASP's r²SCAN+rVV10 gave after the learned potential's quench.", "known_error": "It was 4% from the measured density (root mean square) in 45 oxide glasses and dense films.", "g_per_cm3": 7.04}, "thermal_conductivity": {"method": "Calculated by the harmonic theory of Allen and Feldman, in r²SCAN+rVV10 without spin, by our plane-wave PAW DFT code. That relaxed the cell's atoms again at its volume, to 0.003 eV/Å, and found its force constants by perturbation theory, at 500 eV and Γ. They were interpolated to 4×4×4 wavevectors, with the long-ranged forces of the Born charges. A mode's diffusivity sums its couplings to the others by the heat flux, and we gave that sum's delta function a Gaussian's standard deviation of 1.3 meV, which is four spacings of the lower half of the modes. The modes have Bose–Einstein statistics, and the structure is frozen at every temperature. Anharmonicity, the long free paths of sound waves, any electrons' heat and a film's interfaces are left out.", "known_error": "It usually reads low, and it failed its check on films. For about 55 bulk oxide glasses at room temperature, it gave a median 0.8 of the measured value, and 0.65 to 1.1 for eight in ten. About a quarter of those were measured as diffusivities, which we multiplied by our own heat capacities. For 19 oxide and nitride films the median was 0.8 too, but that range was 0.5 to 1.6, and it predicted the changes between one laboratory's films no better than assuming none. In–Zn and In–Ga–Zn oxides read 0.45 to 0.75, and no oxide of Hf or Zr could be checked. Other temperatures are nearly unchecked, and the cold values can be much lower still, as Si₃N₄'s was at 100 K.", "at_300_k_w_per_m_k": 0.772, "along_x_y_and_z_at_300_k_w_per_m_k": [0.744, 0.822, 0.751], "by_temperature_w_per_m_k": {"100 K": 0.364, "150 K": 0.513, "200 K": 0.627, "250 K": 0.711, "300 K": 0.772, "400 K": 0.851, "500 K": 0.896, "600 K": 0.924}}, "dielectric_response": {"method": "Perturbation theory in r²SCAN+rVV10 by our DFT code, on a shifted 2×2×2 mesh, with the ions' part from the harmonic modes at Γ. One soft mode can dominate that part in a cell.", "known_error": "These weren't themselves checked against measurements. In 356 oxide cells both constants were a median 2% above those of a method in VASP, whose static constant erred by about 25% against measured oxides. That one was 1.6 to 1.8 times too high for five of nine films with much La or Zr, and only 0.4 to 0.6 of the four highest measured constants, those of Nb₂O₅, SrTa₂O₆, LaLuO₃ and a bismuth borate.", "electronic_dielectric_constant": 3.7, "static_dielectric_constant": 14.8, "mean_born_charges_e": {"Hf": 4.84, "Mg": 2.18, "O": -2.2, "Si": 3.45}}, "run_times": ["r²SCAN+rVV10 relaxation, perturbation theory with a field and Allen–Feldman sums in our DFT code (99 atoms): 565 s on 16 vCPUs (AMD EPYC)."]}